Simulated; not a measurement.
{"formula": "LiMgAsO4", "space_group": "Cmcm", "property": "spin–orbit splittings at the band edges", "method": {"name": "r²SCAN with spin–orbit coupling", "program": "dft", "known_error": "In our tests on 11 semiconductors with no atom heavier than tellurium, r²SCAN's split-off energies were typically 5% under the measured ones (in Carrier and Wei, arXiv:cond-mat/0403409), while its gaps are usually too narrow, and its spin splittings have had only one test against measurement (Sakano et al., arXiv:1205.3005)."}, "notes": ["The bands, and so the gap, were made self-consistent with spin–orbit coupling, with no atom moved.", "The crystal has an inversion, which with time reversal keeps every level twofold, so no band's spins are split.", "Coordinates of k are in the reciprocal axes of the conventional cell.", "The remaining notes are on the crystal's structure and ground state.", "The gap in r²SCAN is typically 20 to 30% too narrow, by our tests."], "structure": {"cell": {"a": 5.569, "b": 8.503, "c": 6.213}, "sites": [["Li", "4c", 0, 0.3352, 0.25], ["Mg", "4a", 0, 0, 0], ["As", "4c", 0, 0.6495, 0.25], ["O", "8f", 0, 0.239, 0.529], ["O", "8g", 0.239, 0.522, 0.25]], "relaxed_in": "r²SCAN", "starting_structure": "a calculated one from the Open Quantum Materials Database"}, "values": {"r²SCAN_gap_without_the_coupling_eV": 4.23, "r²SCAN_gap_with_the_coupling_eV": 4.23, "valence_top_at": "zone-boundary point k = (0, 1, 0)", "conduction_bottom_at": "Γ", "valence_spin_splitting_meV": 0, "valence_spin_splitting_coefficient_α_eV_Å": 0, "conduction_spin_splitting_meV": 0, "conduction_spin_splitting_coefficient_α_eV_Å": 0}, "ground_state": {"method": "r²SCAN", "program": "dft", "energy_above_hull_meV_per_atom": 8, "magnetic_order": "none"}, "notes_on_the_results": {"notes": ["Without the coupling, neither edge is a threefold level that lies clear of the other bands, so no split-off energy is given."]}, "run_times": {"this_property": ["r²SCAN+SOC single point with band energies (14 atoms, 60 k-points, with a search for the band edges over many further k-points): 10 s on 16 vCPUs (Intel Xeon)."]}}